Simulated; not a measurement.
{"formula": "Mn2Pt9Ga", "space_group": "P4/mmm", "property": "orbital make-up of the electronic states", "method": {"name": "r²SCAN, with Löwdin's projections of the states", "program": "our DFT code", "known_error": "In our tests on 61 crystals, our DFT code and VASP agreed within 0.05 eV on a centre and 1 point on a share nine times in ten, but another choice of orbitals often changes a share by 10 to 60% of itself, and typically moves a centre by 0.1 eV, or by 0.3 for an early metal's d and 0.7 for a metal's p."}, "notes": ["Our DFT code projects the states on free atoms' orbitals, made orthogonal by Löwdin's method, and our own script averages over energy, so counts and shares are approximate.", "A shell's centre is the mean energy of the middle 80% of its filled states, over all its element's atoms, and its marks are the means around their 10% and 90% points. Its count includes its share of the bonds, so a formally empty shell has one too.", "Energies are from the Fermi level, and states are counted down to −12 eV, or −17 for Ga 4s and Ga 4p. A shell may have gaps between its marks, so its centre is a mean and needn't be a level. Weight in a distant band can pull a mark far out, and the centre too.", "Densities of states are of both spins, and are converged to about 5%, except beside narrow peaks and in dips. Those at the Fermi level are averaged over about 0.1 eV, so beside a steep edge they take in its tail.", "The rest of the states lies in shells that aren't named, such as most elements' outer s, or in no orbital, as between the atoms. Most metals' empty p shells aren't projected on, so their neighbours' counts and shares take in part of that weight.", "These states are calculated without spin–orbit coupling, which would split Pt 5d.", "The remaining notes are on the crystal's structure and ground state.", "r²SCAN can give a metal moments that are too large, or that the real one lacks, and can choose the wrong order."], "structure": {"cell": {"a": 3.915, "c": 11.699}, "sites": [["Mn", "2g", 0, 0, 0.333], ["Pt", "1c", 0.5, 0.5, 0], ["Pt", "2e", 0, 0.5, 0.5], ["Pt", "2h", 0.5, 0.5, 0.3324], ["Pt", "4i", 0, 0.5, 0.166], ["Ga", "1a", 0, 0, 0]], "relaxed_in": "r²SCAN", "starting_structure": "a calculated one from the Alexandria database"}, "values": {"filled_shells": {"Mn 3d": {"electrons_per_atom": 5.5, "centre_eV": -2.88, "lower_mark_eV": -5.2, "upper_mark_eV": -0.9}, "Pt 5d": {"electrons_per_atom": 9.0, "centre_eV": -3.49, "lower_mark_eV": -6.0, "upper_mark_eV": -1.0}, "Ga 4s": {"electrons_per_atom": 1.3, "centre_eV": -7.05, "lower_mark_eV": -9.9, "upper_mark_eV": -0.9}, "Ga 4p": {"electrons_per_atom": 2.2, "centre_eV": -5.02, "lower_mark_eV": -7.9, "upper_mark_eV": -1.6}}, "states_at_the_fermi_level_per_eV_per_atom": 0.75, "mean_states_per_eV_per_atom_in_ranges_from_the_fermi_level": {"−1.5 to 0 eV": 0.98, "−0.3 to 0 eV": 0.69, "0 to 0.3 eV": 0.69, "0 to 1.5 eV": 0.32}, "shares_at_the_fermi_level_percent": {"Pt 5d": 82, "Mn 3d": 5, "Ga 4s": 1, "Ga 4p": 1, "the rest": 10}, "states_at_the_fermi_level_per_eV_per_atom_of_its_element": {"Mn 3d": 0.23, "Pt 5d": 0.82, "Ga 4s": 0.098, "Ga 4p": 0.087}}, "ground_state": {"method": "r²SCAN", "program": "our DFT code", "energy_above_hull_meV_per_atom": 11, "magnetic_order": "ferromagnetic"}, "notes_on_the_results": {"notes": ["Within 1.5 eV of the Fermi level the density of states, per eV and atom and averaged over about 0.1 eV, is highest (1.37) at −0.90 eV. Within 1.5 eV of the Fermi level it is lowest (0.11) at +1.20 eV."]}, "run_times": {"this_property": ["Our DFT code, r²SCAN single point with density of states, 2 runs (12 atoms, 1,734-point k-mesh for the density of states, spin-polarised): 52 s (243 k-points) and 94 s (980 k-points) on 16 vCPUs (AMD EPYC)."]}}